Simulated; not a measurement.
{"material": "perovskite SrTiO₃ with 1 Hf for Ti in 4 formula units, as a (001) film at +2% biaxial strain", "wanted": "its permittivity, soft modes and gap, as a capacitor's dielectric", "series": ["perovskite SrTiO₃ with 1 M for Ti in 4 formula units, as a (001) film at +2% biaxial strain: M changes", "perovskite SrTiO₃ with 1 Hf for Ti in 4 formula units, as a (001) film under biaxial strain: the strain changes", "perovskite SrTiO₃ with 1 Hf for Ti in 4 formula units, as a (hkl) film at +2% biaxial strain: the film's plane changes"], "method": "Plane-wave PAW DFT in VASP 6.6.1 (a patched build, r10), at 0 K and without spin, in a neutral periodic cell, Sr₄Ti₃HfO₁₂. It has a cutoff of 600 eV, mostly the GW potentials, a correction for Pulay stress, and 16 k-points, moved a quarter of a step off Γ. The learned potential PET-MAD searched for distortions from 33 shaken starts, and PBEsol relaxed its lowest 2 minima and went on from the lowest. Each functional relaxed the atoms and the lattice itself, and went on downhill wherever a vibration at Γ was unstable, alone or with a strain, whose stiffness was taken from the learned potential. So only distortions with this cell's period were tried. The film is a bulk cell with no surfaces, which can stretch and shear out of its plane. Its strain is counted from the stress-free cell's lattice in the same functional, made cubic at its own volume, and is positive in tension. Force constants are by central differences: along all 57 directions in PBEsol, and along the soft and polar ones (15 in r²SCAN+rVV10 and 16 in the LDA) in the others, with PBEsol's between the rest. Optical permittivities and Born charges are by perturbation theory, which VASP doesn't have for meta-GGAs. So each permittivity that is labelled r²SCAN+rVV10 has that functional's structure and forces, but PBEsol's optical part and Born charges on that structure. For fields of 1 MV/cm, the atoms are relaxed at fixed strain under the field's forces on their zero-field Born charges, with the symmetry that the field leaves. Gaps are on a finer mesh through Γ. A hybrid's is for the r²SCAN+rVV10 structure, as PBEsol's gap there plus the hybrid's change from it on a coarse mesh. The dielectric-dependent hybrid is PBE0 with its share of exact exchange set to 1 over PBEsol's mean optical permittivity there.", "definitions": "Permittivities are relative and at fixed strain, for one domain with classical ions at 0 K, and have no part from moving walls, hopping defects or carriers. a, b and c are the conventional axes of the ideal perovskite structure, as this cell deforms them. Where it shears them, values along a, b and c are along the three perpendicular directions that lie nearest to them. A mean is a third of the trace. A numerical range is for every force constant being 0.1 eV/Å² stiffer or softer, and a permittivity is given as over a value where a direction that carries a dipole is too flat to resolve. The permittivity between two fields is the change in electric displacement over the change in field, each applied to the relaxed cell. An axis's soft mode is the lowest transverse vibration that gives at least a tenth of the ions' permittivity along it, or else the one that gives most. Where several give about a tenth, a slight change in the forces can change which that is. Even with no strain, a film's plane can split equal vibrations, and so their share. A negative frequency is an imaginary one. A polar distortion is one that allows a polarisation which the ions on their ideal sites wouldn't, and may be only a dopant's off-centring. Shifts are from the nearest ideal sites, less the anions' mean shift. Their polarisation has no part from the electrons, and includes that of the atoms that move around a dopant or vacancy, which isn't ferroelectricity. Space groups hold within 0.012 Å, and coordinations are Hoppe's effective ones. A cell's framework is the bonds of the cations on Ti's sites, up to 1.3 times each one's mean length. The cell counts as its phase while it keeps most of the ideal framework's bonds, gains few others, and keeps roughly its shape, so it may be tilted, distorted, or rebuilt around a dopant.", "known_errors": ["Against measurements, where the first method is judged by marks that were set beforehand. In these checks alone, a cell with any polar distortion counts as having a 1/ε of 0, since none of the measured crystals is ferroelectric.", "1/ε of titanates and KTaO₃ at room temperature, in r²SCAN+rVV10, PBEsol and the LDA: 5 values are off by a mean 46%, 61% and 32%, or with signs −43%, −61% and −12% (mark 20%). That misses. Scored again afterwards, with each polar cell's own permittivity: 5 values are off by a mean 36%, 42% and 32%, or with signs −33%, −41% and −12%.", "1/ε of rutile, titanates and BaZrO₃ under 50 K, in r²SCAN+rVV10, PBEsol and the LDA: 6 values are off by a mean 32%, 49% and 31%, or with signs −27%, −49% and −2.7% (mark 20%). That misses.", "1/ε between undoped oxides or their axes, in r²SCAN+rVV10, PBEsol and the LDA: 20 changes are off by 23%, 24% and 26% of their mean size (mark 50%); the sign is right in 20, 20 and 20 of 20 (mark 80%). That passes. Scored again afterwards, with each polar cell's own permittivity: 20 changes are off by 24%, 26% and 26% of their mean size; the sign is right in 20, 19 and 20 of 20.", "1/ε with doping or alloying, in rutile, perovskites and MgO, where Al in rutile has only a sign, in r²SCAN+rVV10, PBEsol and the LDA: 7 changes are off by 132%, 122% and 136% of their mean size (mark 50%); the sign is right in 8, 5 and 7 of 10 (mark 80%). That misses. Scored again afterwards, with each polar cell's own permittivity: 7 changes are off by 62%, 72% and 63% of their mean size; the sign is right in 8, 6 and 7 of 10.", "Whether a crystal, alloy or strained film is ferroelectric when cold, in r²SCAN+rVV10, PBEsol and the LDA: it's right in 17, 15 and 17 of 19 (mark 80%). That passes.", "Anatase's soft mode under strain, with no measurement on strained rutile, in r²SCAN+rVV10, PBEsol and the LDA: 3 changes are off by 113%, 121% and 62% of their mean size (mark 50%); the sign is right in 3, 3 and 3 of 3 (mark 100%). That misses.", "SrTiO₃'s permittivity between ±1 MV/cm at room temperature, from a fit that is probably extrapolated, and which of two directions in rutile a field lowers more, in r²SCAN+rVV10, PBEsol and the LDA: 1 value is off by 39%, 54% and 17%, or with signs 39%, 54% and 17% (mark 30%); the sign is right in 1, 1 and 1 of 1 (mark 100%). That misses.", "Undoped oxides' soft modes at room temperature, in r²SCAN+rVV10, PBEsol and the LDA: 11 values are off by a mean 17%, 27% and 15%, or with signs −14%, −27% and −9% (mark 15%). That misses.", "Lattice constants from rutile to RuO₂, IrO₂ and SnO₂, in r²SCAN+rVV10, PBEsol and the LDA: 6 changes are off by 10%, 17% and 16% of their mean size (mark 20%); the sign is right in 6, 6 and 6 of 6 (mark 100%). That passes.", "Undoped oxides' lattice constants at room temperature, in r²SCAN+rVV10, PBEsol and the LDA: 12 values are off by a mean 0.2%, 0.3% and 1.2%, or with signs −0.2%, −0.3% and −1.2% (mark 0.5%). That passes.", "Undoped oxides' optical permittivity, which for the first method is PBEsol's on its structure, in r²SCAN+rVV10, PBEsol and the LDA: 7 values are off by a mean 15%, 16% and 15%, or with signs 15%, 16% and 15% (mark 10%). That misses.", "Undoped oxides' gaps, mostly optical ones, in HSE06, the dielectric-dependent hybrid, r²SCAN+rVV10, PBEsol and the LDA: 18 values are off by a mean 8%, 6%, 29%, 42% and 40%, or with signs −2.6%, 3.0%, −29%, −42% and −40% (mark 10%); 11 changes are off by 38%, 20%, 38%, 48% and 43% of their mean size (mark 50%); the sign is right in 10, 11, 10, 9 and 10 of 11 (mark 80%). That passes.", "Undoped SrTiO₃ is slightly ferroelectric here in r²SCAN+rVV10 and PBEsol, but not in the LDA, so a change that undoes this can raise its permittivity. The real crystal isn't polar even when cold, because of its ions' quantum motion, which is left out here.", "A ferroelectric cell's permittivity is that of one frozen domain. So a dopant or strain that makes it more polar can lower it here, and yet raise it at room temperature, by bringing the Curie point nearer. No such permittivity has a check against measurements.", "A finer k-mesh moved a soft mode's force constant by up to 0.1 eV/Å² in rutile, anatase and SrTiO₃, which is about 3% of a permittivity of 100, and 30% of one of 1,000. Equivalent axes can differ by as much. Four cases were repeated whole on finer meshes, which moved their gaps by under 1%.", "In the first 63 repeats in Quantum ESPRESSO, with other potentials, PBEsol's 1/ε differed by a median 3%. Soft crystals differed more: KTaO₃'s permittivity was about 330 here and 2,500 there, and BaO's 109 and 75.", "A doped cell is one arrangement, and not an average over them. So the arrangement, and the cell's shape, can decide the sign of a change, and of a trend with the share.", "The learned potential slightly favours polar forms. Of the first 135 cells that were searched again from another seed, two ended lower, by 1 and 4 meV per formula unit. "], "doubts": ["Some of these results are doubtful; see the notes after them."], "static_permittivity_normal_to_the_film": {"r²SCAN+rVV10": 99.6, "PBEsol": 77.6, "LDA": 101}, "static_permittivity_along_a_b_c": {"r²SCAN+rVV10": [55.2, 58.3, 99.6], "PBEsol": [56.4, 60.3, 77.6], "LDA": [55.8, 60.9, 101]}, "mean_static_permittivity": {"r²SCAN+rVV10": 71.0, "PBEsol": 64.8, "LDA": 72.6}, "principal_static_permittivities": {"r²SCAN+rVV10": [47.6, 65.2, 100], "PBEsol": [51.0, 65.1, 78.2], "LDA": [52.2, 64.5, 101]}, "optical_permittivity_along_a_b_c": {"PBEsol on the r²SCAN+rVV10 structure": [5.32, 5.32, 5.54], "PBEsol": [5.29, 5.28, 5.49], "LDA": [5.39, 5.38, 5.6]}, "normal to the film": {"static_permittivity's_numerical_range": {"r²SCAN+rVV10": [94.1, 107], "PBEsol": [74.1, 81.6], "LDA": [95.6, 108]}, "permittivity_between_fields_of_±1_MV_per_cm": {"r²SCAN+rVV10": 146, "PBEsol": 162, "LDA": 143}, "polarisation_gained_in_each_field_uC_per_cm2": {"r²SCAN+rVV10": [20.0, 5.65], "PBEsol": [23.42, 5.1], "LDA": [19.09, 6.03]}, "energy_stored_in_each_field_J_per_cm3": {"r²SCAN+rVV10": [2.51, 2.51], "PBEsol": [2.3, 2.35], "LDA": [3.61, 2.72]}}, "soft_mode_along_a_b_c_per_cm": {"r²SCAN+rVV10": [205, 53, 105], "PBEsol": [66, 55, 109], "LDA": [138, 54, 104]}, "its_share_of_the_ions'_permittivity": {"r²SCAN+rVV10": [0.2, 0.14, 0.57], "PBEsol": [0.12, 0.22, 0.38], "LDA": [0.17, 0.23, 0.55]}, "the_cell's_lowest_and_highest_optical_vibration_per_cm": {"PBEsol": [55, 818]}, "gap_eV": {"r²SCAN+rVV10": 3.02, "PBEsol": 2.66, "LDA": 2.59, "HSE06": 4.17, "dielectric-dependent hybrid": 4.31}, "dielectric-dependent_hybrid's_share_of_exact_exchange": 0.185, "space_group": {"r²SCAN+rVV10": "P1, with a polar distortion", "PBEsol": "P1, with a polar distortion", "LDA": "P1, with a polar distortion"}, "a_b_c_A": {"r²SCAN+rVV10": [4.025, 4.025, 3.893], "PBEsol": [4.021, 4.021, 3.887], "LDA": [3.981, 3.981, 3.85]}, "angles_deg": {"r²SCAN+rVV10": [90.0, 90.1, 90.0], "PBEsol": [90.0, 90.0, 90.0], "LDA": [89.9, 90.1, 90.0]}, "volume_per_formula_unit_A3": {"r²SCAN+rVV10": 63.06, "PBEsol": 62.83, "LDA": 61.02}, "mean_polar_shift_of_Ti_along_a_b_c_A": {"r²SCAN+rVV10": [-0.108, 0.107, -0.038], "PBEsol": [-0.116, 0.117, -0.047], "LDA": [-0.104, 0.104, -0.031]}, "polarisation_of_the_ions'_shifts_by_formal_charges_uC_per_cm2": {"r²SCAN+rVV10": 19.9, "PBEsol": 22.6, "LDA": 20.4}, "mean_angle_at_the_anions_that_join_octahedra_deg": {"r²SCAN+rVV10": 166.0, "PBEsol": 164.6, "LDA": 164.2}, "as_a_film": {"normal_along_a_b_c": [0.0, 0.0, 1.0], "mean_stress_in_the_plane_GPa": {"r²SCAN+rVV10": 4.7, "PBEsol": 4.4, "LDA": 5.0}, "energy_over_the_stress-free_cell_meV_per_formula_unit": {"r²SCAN+rVV10": 48.6, "PBEsol": 43.8, "LDA": 50.9}}, "what_explains_them_in_r²SCAN+rVV10": {"by_element": {"Sr": {"mean_bond_A": 2.753, "shortest_bond_A": 2.577, "coordination": 10.5, "largest_shift_A": 0.15, "mean_PBEsol_born_charge_along_a_b_c_e": [2.57, 2.57, 2.49]}, "Hf": {"mean_bond_A": 2.062, "shortest_bond_A": 2.036, "coordination": 6.0, "largest_shift_A": 0.07, "mean_PBEsol_born_charge_along_a_b_c_e": [6.35, 6.35, 6.44]}, "Ti": {"mean_bond_A": 1.944, "shortest_bond_A": 1.862, "coordination": 5.4, "largest_shift_A": 0.2, "mean_PBEsol_born_charge_along_a_b_c_e": [5.91, 5.91, 6.65]}, "O": {"largest_shift_A": 0.28, "mean_PBEsol_born_charge_along_a_b_c_e": [-2.86, -2.87, -3.03]}}, "framework's_bonds": {"ideal": 24, "lost": 0, "new": 0}, "valence_edge": {"over_the_mean_potential_at_the_oxygen_cores_eV": 121.99, "elements'_shares": {"O": 0.97}}, "conduction_edge": {"over_the_mean_potential_at_the_oxygen_cores_eV": 125.01, "elements'_shares": {"Ti": 0.84, "Hf": 0.07, "O": 0.06}}}, "changes": {"from": "perovskite SrTiO₃ with 1 Hf for Ti in 4 formula units, as a (001) film at 0% biaxial strain", "1000 over the static permittivity normal to the film": {"r²SCAN+rVV10": -9.4, "PBEsol": -6.5, "LDA": -5.9, "methods_agree_on_the_sign": "yes"}, "1000 over the mean static permittivity": {"r²SCAN+rVV10": 2.3, "PBEsol": 2.0, "LDA": 5.1, "methods_agree_on_the_sign": "yes"}, "the permittivity between fields of ±1 MV/cm normal to the film": {"r²SCAN+rVV10": 88.8, "PBEsol": 107.8, "LDA": -48.0, "methods_agree_on_the_sign": "no"}, "the gap, in eV": {"r²SCAN+rVV10": 0.37, "PBEsol": 0.31, "LDA": 0.4, "HSE06": 0.38, "dielectric-dependent hybrid": 0.41, "methods_agree_on_the_sign": "yes"}}, "r²SCAN+rVV10_structure": {"cell_A": [[4.025, 4.025, 0.0], [4.025, -4.025, 0.0], [0.007, 0.0, -7.786]], "fractional_positions": {"Sr": "0.0003 0.9851 0.4967; 0.0012 0.9909 0.0072; 0.5000 0.4825 0.4970; 0.4983 0.4922 0.0073", "Hf": "0.9995 0.4972 0.7499", "Ti": "0.9996 0.4752 0.2499; 0.4995 0.9955 0.7553; 0.5010 0.9756 0.2549", "O": "0.9535 0.5166 0.4900; 0.0463 0.5184 0.0086; 0.2399 0.2314 0.7262; 0.5434 0.0134 0.4958; 0.2453 0.2585 0.2691; 0.4572 0.0067 0.9993; 0.2730 0.7445 0.7246; 0.2562 0.7597 0.2720; 0.7276 0.2635 0.7717; 0.7583 0.7763 0.7707; 0.7561 0.2577 0.2264; 0.7437 0.7588 0.2275"}}, "notes_on_the_results": {"doubts": ["The dopants have one of several orientations to the film, the same at every strain. In the stress-free cell, PBEsol's permittivity is 52.7 normal to this plane, and 52.7 to 120 over the planes that are equivalent without dopants or distortions.", "In r²SCAN+rVV10, PBEsol and the LDA a field of 1 MV/cm seems to switch the cell to another polarisation or form, which may even lie slightly lower, so the permittivity between the fields includes that jump, and may not be reversible.", "In r²SCAN+rVV10, PBEsol and the LDA the cell is polar, so its permittivity may be a frozen ferroelectric's, and far from that at room temperature."]}, "run_times": ["a search with the learned potential PET-MAD, 2 runs (20 atoms): 65 to 91 s each on 16 vCPUs (AMD EPYC, Intel Xeon).", "PBEsol relaxation in VASP, 6 runs (20 atoms): 194 to 389 s each on 16 vCPUs (AMD EPYC, Intel Xeon).", "PBEsol forces on displaced atoms in VASP, 14 runs (20 atoms): 642 to 1,395 s each on 16 vCPUs (AMD EPYC, Intel Xeon).", "r²SCAN+rVV10 relaxation in VASP, 3 runs (20 atoms): 609 to 1,263 s each on 16 vCPUs (AMD EPYC, Intel Xeon).", "PBEsol permittivity and Born charges by perturbation theory in VASP, 3 runs (20 atoms): 524 to 786 s each on 16 vCPUs (AMD EPYC).", "r²SCAN+rVV10 forces on displaced atoms in VASP, 16 runs (20 atoms): 556 to 1,258 s each on 16 vCPUs (AMD EPYC, Intel Xeon).", "r²SCAN+rVV10 relaxation under constant forces in VASP, 4 runs (20 atoms): 928 to 1,272 s each on 16 vCPUs (AMD EPYC, Intel Xeon).", "r²SCAN+rVV10 levels on a fine mesh in VASP (20 atoms): 304 s on 16 vCPUs (AMD EPYC).", "PBEsol relaxation under constant forces in VASP, 2 runs (20 atoms): 192 to 972 s each on 16 vCPUs (AMD EPYC, Intel Xeon).", "PBEsol levels on a fine mesh in VASP, 3 runs (20 atoms): 215 to 331 s each on 16 vCPUs (AMD EPYC).", "LDA relaxation in VASP, 2 runs (20 atoms): 380 s each on 16 vCPUs (AMD EPYC).", "LDA forces on displaced atoms in VASP, 8 runs (20 atoms): 118 to 592 s each on 16 vCPUs (AMD EPYC, Intel Xeon).", "LDA permittivity and Born charges by perturbation theory in VASP (20 atoms): 570 s on 16 vCPUs (AMD EPYC).", "LDA relaxation under constant forces in VASP, 2 runs (20 atoms): 152 to 819 s each on 16 vCPUs (AMD EPYC).", "LDA levels on a fine mesh in VASP (20 atoms): 180 s on 16 vCPUs (AMD EPYC).", "HSE06 single point in VASP, 2 runs (20 atoms): 544 to 680 s each on 32 vCPUs (AMD EPYC).", "dielectric-dependent hybrid single point in VASP (20 atoms): 357 s on 32 vCPUs (Intel Xeon)."]}